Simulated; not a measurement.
{"formula": "BaAlH5", "space_group": "Pna2_1", "property": "Seebeck coefficient against doping and temperature", "of": {"carriers": "holes"}, "method": {"name": "Boltzmann equation at a constant relaxation time, on HSE06's bands with spin–orbit coupling, as our own script fitted them to its levels and r²SCAN's", "program": "The DFT code and BoltzTraP2 26.3.1", "known_error": "In our only tests with gaps over 1 eV in r²SCAN, on three oxides and TiCoSb, whose gaps reach 2.2 eV, it fell short of all 14 measured coefficients, typically by a third. Our checks add no k-points between the lines that a note describes, so a value can occasionally be off by several times what they show, above all where many bands cross near an edge, as in a supercell."}, "notes": ["Each mass is that of one parabolic band with as many holes and the same conductivity or Seebeck coefficient.", "The values without an axis are for grains of all orientations side by side.", "While one sign of carrier conducts, the coefficient depends on how the relaxation time changes with energy, and not on its length. The second set of values has scattering in proportion to the density of states, which in doped crystals missed measurements by more, nearly always falling short, and sometimes had the wrong sign.", "The highest power factor is sought among the dopings of 10¹⁷ to 10²¹ per cm³ that give the coefficient the carriers' own sign, and leave the Fermi level within 0.5 eV of the gap.", "Doping only moves the Fermi level in the static crystal's bands, which is crude at 10²¹ per cm³. Phonon drag and polarons are left out, and whether the crystal can be so doped or so heated isn't calculated.", "The remaining notes are on the crystal's structure and ground state.", "The gap in r²SCAN is typically 20 to 30% too narrow, by our tests."], "values": {"net_doping_per_cm3": [1e+18, 1e+19, 1e+20, 1e+21], "seebeck_coefficient_microvolt_per_K": {"300 K": [514, 318, 139, 36], "600 K": [604, 407, 216, 69], "900 K": [656, 458, 264, 95]}, "seebeck_coefficient_with_scattering_by_density_of_states_microvolt_per_K": {"300 K": [468, 273, 102, 16], "600 K": [555, 358, 169, 32], "900 K": [604, 406, 213, 49]}, "seebeck_coefficient_by_axis_microvolt_per_K": {"a": {"300 K": [515, 319, 140, 37], "600 K": [606, 408, 217, 67], "900 K": [656, 458, 264, 91]}, "b": {"300 K": [512, 316, 136, 33], "600 K": [600, 403, 212, 63], "900 K": [650, 452, 258, 88]}, "c": {"300 K": [515, 319, 142, 40], "600 K": [610, 412, 222, 78], "900 K": [666, 468, 274, 110]}}, "conductivity_over_relaxation_time_1e18_per_ohm_m_s": {"300 K": [0.038, 0.38, 3.7, 32], "600 K": [0.036, 0.36, 3.6, 31], "900 K": [0.034, 0.34, 3.3, 29]}, "conductivity_over_relaxation_time_by_axis_1e18_per_ohm_m_s": {"a": {"300 K": [0.034, 0.34, 3.4, 29], "600 K": [0.033, 0.33, 3.2, 28], "900 K": [0.031, 0.31, 3.0, 26]}, "b": {"300 K": [0.051, 0.51, 4.9, 39], "600 K": [0.047, 0.47, 4.6, 37], "900 K": [0.043, 0.43, 4.2, 34]}, "c": {"300 K": [0.029, 0.29, 2.9, 27], "600 K": [0.028, 0.28, 2.8, 26], "900 K": [0.028, 0.28, 2.7, 26]}}, "fermi_level_below_the_valence_band_top_eV": {"300 K": [-0.09, -0.03, 0.05, 0.28], "600 K": [-0.24, -0.12, 0.02, 0.27], "900 K": [-0.4, -0.22, -0.03, 0.25]}, "conductivity_mass_in_electron_masses": {"300 K": [0.74, 0.74, 0.76, 0.89], "600 K": [0.78, 0.78, 0.79, 0.92], "900 K": [0.83, 0.83, 0.84, 0.99]}, "seebeck_mass_in_electron_masses": {"300 K": [1.2, 1.2, 1.2, 1.2], "600 K": [1.2, 1.2, 1.2, 1.2], "900 K": [1.2, 1.2, 1.2, 1.1]}, "highest_power_factor_over_relaxation_time_1e10_W_per_m_K2_s": {"300 K": 7.2, "600 K": 19, "900 K": 31}, "doping_at_that_power_factor_per_cm3": {"300 K": 1e+20, "600 K": 3e+20, "900 K": 4e+20}, "seebeck_coefficient_at_that_power_factor_microvolt_per_K": {"300 K": 136, "600 K": 140, "900 K": 154}, "gap_of_these_bands_eV": 3.65}, "structure": {"cell": {"a": 9.171, "b": 7.039, "c": 5.084}, "sites": [["Ba", "4a", 0.1864, 0.1549, 0], ["Al", "4a", 0.0409, 0.6535, 0.0264], ["H", "4a", 0.0078, 0.5524, 0.3473], ["H", "4a", 0.0781, 0.7865, 0.7534], ["H", "4a", 0.0843, 0.8421, 0.2308], ["H", "4a", 0.1406, 0.3038, 0.5219], ["H", "4a", 0.2062, 0.5436, 0.0408]], "relaxed_in": "r²SCAN", "starting_structure": "a calculated one from the Materials Project"}, "ground_state": {"method": "r²SCAN", "program": "dft", "energy_above_hull_meV_per_atom": 0, "magnetic_order": "none"}, "notes_on_the_results": {"notes": ["The bands are r²SCAN's, corrected by a fit to HSE06's own levels at 54 k-points. Near the edges the fit misses a point that is left out of it by about 3 meV, on average.", "The bands have a gap of 3.65 eV, against a gap of 3.18 eV in r²SCAN with spin–orbit coupling.", "Within 0.3 eV of their top, the valence bands have maxima at a point near k = (0, 0, 0.42) (2 valleys) and at the zone-boundary point k = (0, 0, 0.5) (one valley, in one spin–orbit branch, 0.04 eV lower). Here k is in the reciprocal axes of the conventional cell. Valleys with a barrier of under 15 meV between them count as one. Where the coupling parts the spins, a valley that is named for a point may lie beside it. Where two bands cross, the interpolation can make the crossing look like a valley.", "The sums count the calculated bands' states within 1.2 eV of the band edges, with BoltzTraP2's limit on the Fermi function's argument (fd._FD_XMAX) set to 60. For the second set, our script finds the mean squared velocity at each energy in bins of 0.005 meV, on up to eight randomly shifted k-meshes.", "BoltzTraP2 interpolated the bands from 967 k-points that symmetry leaves distinct, and misses further points near the edges by about 1 meV. The crystal's lattice planes lie up to 9.2 Å apart, so each k-point near a band edge was put on a line of 12 across the zone, at right angles to those planes. As a check, the sums were repeated with lines of half as many, and with a Fourier series that is smoother from one line to the next, each time with other random shifts. That changes the given tables of Seebeck coefficients and conductivities by 4% or less, with a coefficient's size taken as at least 86 μV/K and at most 500."]}, "run_times": {"this_property": ["r²SCAN+SOC single point with band energies, 8 runs (28 atoms, 36 k-points): from 14 s (bands at 11 k-points) to 60 s (bands at 84 k-points) on 16 vCPUs (AMD EPYC), summing to 4.0 min.", "Gaussian-process model of a hybrid's correction to the bands, 3 runs: 2 to 5 s each on 4 vCPUs (AMD EPYC), summing to 11 s.", "HSE06+SOC single point with band energies, 2 runs (28 atoms, 16 k-points, light settings): 3.0 min (bands at 20 k-points) and 3.2 min (bands at 25 k-points) on 16 vCPUs (AMD EPYC).", "r²SCAN+SOC single point with band energies, 4 runs (28 atoms, 36 k-points, bands at 149 k-points): 2.7 to 8.8 min each on 16 vCPUs (Intel Xeon), summing to 18 min.", "BoltzTraP2, band interpolation and Boltzmann transport, 3 runs (28 atoms, 24 bands): from 50 s to 88 s (both of those: 967 irreducible k-points) on 4 vCPUs (AMD EPYC), summing to 3.6 min.", "BoltzTraP2, band interpolation and search for valleys (28 atoms, 24 bands, 377 irreducible k-points): 18 s on 4 vCPUs (AMD EPYC).", "Together these used 7.9 vCPU-hours."]}}